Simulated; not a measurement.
{"formula": "C11H14O4", "space_group": "P2_1", "property": "band gap", "method": {"name": "HSE06, without phonons or spin–orbit coupling, but for the values that name the coupling", "program": "dft", "known_error": "In our tests on crystals of molecules or rare-gas atoms, HSE06's gap was 2 to 4.6 eV narrower than our G₀W₀'s and 3.8 narrower than one measured band gap, though 0.3 above one edge of absorption."}, "notes": ["Coordinates of k are in the reciprocal axes of the conventional cell."], "values": {"band_gap_eV": 5.36, "gap_type": "indirect", "valence_top_at": "zone-boundary point k = (0, 0, 0.5)", "conduction_bottom_at": "zone-boundary point k = (0.5, 0, 0)", "least_direct_gap_eV": 5.4, "least_direct_gap_at": "zone-boundary point k = (0.5, 0, −0.5)", "band_gap_with_spin_orbit_eV": 5.36}, "structure": {"cell": {"a": 6.65, "b": 6.616, "c": 10.851, "beta": 99.56}, "sites": [["C", "2a", 0.0271, 0, 0.1777], ["C", "2a", 0.101, 0.1534, 0.0919], ["C", "2a", 0.1076, 0.5698, 0.3565], ["C", "2a", 0.1134, 0.6876, 0.4633], ["C", "2a", 0.2636, 0.4536, 0.1719], ["C", "2a", 0.2673, 0.5777, 0.2882], ["C", "2a", 0.2793, 0.813, 0.5031], ["C", "2a", 0.3268, 0.1352, 0.0827], ["C", "2a", 0.4225, 0.2841, 0.184], ["C", "2a", 0.4327, 0.7056, 0.3277], ["C", "2a", 0.4394, 0.8214, 0.4351], ["H", "2a", -0.022, 0.4737, 0.3237], ["H", "2a", -0.0126, 0.6813, 0.5153], ["H", "2a", 0.0107, 0.1377, -0.0012], ["H", "2a", 0.0645, 0.8484, 0.1488], ["H", "2a", 0.1027, 0.0221, 0.2743], ["H", "2a", 0.254, 0.4083, 0.8803], ["H", "2a", 0.2855, 0.9037, 0.5868], ["H", "2a", 0.2939, 0.5536, 0.0955], ["H", "2a", 0.2921, 0.746, 0.8297], ["H", "2a", 0.3626, 0.0772, 0.9113], ["H", "2a", 0.3838, -0.019, 0.1005], ["H", "2a", 0.4298, 0.2095, 0.2752], ["H", "2a", 0.4309, 0.4189, 0.5345], ["H", "2a", 0.4426, 0.2148, 0.7251], ["O", "2a", 0.072, 0.3555, 0.1365], ["O", "2a", 0.1875, 0.5152, 0.825], ["O", "2a", 0.3658, 0.1997, 0.9637], ["O", "2a", 0.3855, 0.8624, 0.8289]], "relaxed_in": "r²SCAN+rVV10", "starting_structure": "a measured one from the Crystallography Open Database"}, "ground_state": {"method": "r²SCAN+rVV10", "program": "dft", "energy_above_hull_meV_per_atom": 192, "band_gap_eV": 4.46, "magnetic_order": "none"}, "notes_on_the_results": {"notes": ["Spin–orbit coupling doesn't change the gap in r²SCAN on this structure, and so is taken not to change HSE06's.", "The remaining notes are on the crystal's structure and ground state.", "Its volume ends 5% smaller than in the measured structure from which it began. The calculation leaves out thermal and zero-point expansion."]}, "run_times": {"this_property": ["HSE06 single point with band energies (58 atoms, 12 k-points, bands at 6 k-points): 21 s on 16 vCPUs (AMD EPYC).", "r²SCAN single point, 2 runs (58 atoms): 13 s (90 k-points) and 14 s (24 k-points) on 16 vCPUs.", "r²SCAN single point with band energies, 3 runs (58 atoms, 24 k-points): from 7 s (bands at 10 k-points) to 28 s (bands at 77 k-points) on 16 vCPUs (AMD EPYC), summing to 49 s.", "r²SCAN+SOC single point with band energies (58 atoms, 24 k-points, with a search for the band edges over many further k-points): 82 s on 16 vCPUs (AMD EPYC).", "Together these used 48 vCPU-minutes.", "Of these, the runs added for a study of the band edges with spin–orbit coupling (methods run: r²SCAN, r²SCAN+SOC) used 42 vCPU-minutes.", "A calculation may also rest on runs that weren't added for it."]}}